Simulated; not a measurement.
{"formula": "CuInHfS4", "space_group": "Imma", "property": "point defect", "of": {"defect": "N on S's site", "site": ["S", "8h", 0, 0.0093, 0.2546]}, "method": {"name": "r²SCAN supercell at one k-point, searched from several starting structures in PBEsol, corrected for its size, and set against HSE06's band edges", "program": "VASP 6.6.1, with our DFT code for the band edges and the permittivity, and pydefect 0.10.1 for the correction", "known_error": "Twenty-four acceptors' levels were 0.26 eV from measured ones on average, and mostly too deep; formation energies were 0.5 eV off for Schottky and Frenkel pairs, nearly all in halides, and a like calculation of neutral oxygen vacancies was 0.8 eV off."}, "notes": ["N₂ is taken as no richer than at 1000 K and 1 bar, and all else is at 0 K.", "The remaining notes are on the crystal's structure and ground state.", "r²SCAN puts Cu's and Ag's filled d levels too high, so such a compound's gap is typically 0.6 to 1.1 eV too narrow, and can close."], "caution": "Some of these results are doubtful; see the notes after them.", "structure": {"cell": {"a": 7.321, "b": 7.398, "c": 10.643}, "sites": [["Cu", "4e", 0, 0.25, 0.6203], ["In", "4a", 0, 0, 0], ["Hf", "4c", 0.25, 0.25, 0.25], ["S", "8h", 0, 0.0093, 0.2546], ["S", "8i", 0.2469, 0.25, 0.0085]], "relaxed_in": "r²SCAN", "starting_structure": "a calculated one from the Alexandria database"}, "values": {"host_band_gap_eV": 1.3, "stable_charges": [1, -1], "transition_levels": [{"charges": "+1/-1", "above_valence_band_eV": 0.14, "below_conduction_band_eV": 1.16}], "formation_energy_with_fermi_level_at_valence_band_top_eV": {"+1": 2.04, "-1": 2.32}, "formation_energy_with_fermi_level_in_mid_gap_eV": 1.67, "growth_for_these_energies": {"favours_the_defect": "most", "chemical_potentials_from_elements_at_0_K_eV": {"N": -1.03, "S": -0.97}, "in_equilibrium_with": ["the phases into which the crystal would decompose, in its place", "N₂ gas at 1000 K and 1 bar", "solid HfS₂ from the Materials Project", "solid Hf₂N₂S (structure by analogy)"]}}, "ground_state": {"method": "r²SCAN", "program": "our DFT code", "energy_above_hull_meV_per_atom": 26, "magnetic_order": "none"}, "notes_on_the_results": {"notes": ["Charges from +1 to −1 were calculated, in a supercell of 56 atoms whose images lie 10.4 Å apart. There, at one mean-value k-point, away from Γ, VASP relaxed eleven defect structures with PBEsol, and then, with r²SCAN, the best at each charge that the defect held. A relaxation stops, often at its first step in the second functional, once it is predicted to gain under 4 meV more in the first or 8 meV in the second, and that gain is counted. One that runs out of steps may have up to 50 meV left. The size correction (after Kumagai and Oba) uses a static permittivity of 16 to 31 by axis, from our DFT code's perturbation theory with r²SCAN. That functional gives this crystal a direct gap of only 0.54 eV, so the permittivity is a rough one, from a coarse k-mesh that avoids the points of high symmetry. Of two sites it is on the one that is lowest at a charge of −1, by 0.43 eV in PBEsol. Its other charges were started only there, and on another site its levels may differ.", "Aligned by the mean electrostatic potential, HSE06's valence-band top lies 0.60 eV below r²SCAN's, and its conduction-band bottom 0.13 eV above r²SCAN's, whose gap is 0.56 eV with the supercell's settings. These values leave out spin–orbit coupling, which hardly changes the ground state's gap. Unless it is said below, a deep level stays put while those edges move, so its depth changes by that edge's shift.", "The level (+1/−1) takes more than one electron at once (negative U), and there the charge 0 lies 0.12 eV higher by a hydrogen-like estimate.", "At a charge of −1, it has 1 Cu at 1.97 Å, 2 Hf at 2.03 Å and 1 In at 2.43 Å, where S had 1 Cu at 2.34 Å, 2 Hf at 2.55 Å and 1 In at 2.71 Å, and lies 0.4 Å off the site, and one Cu atom has moved 1.0 Å towards the defect's site. At a charge of +1, it has 1 S at 1.76 Å and 2 Hf at 2.01 Å, where S had 1 Cu at 2.34 Å, 2 Hf at 2.55 Å and 1 In at 2.71 Å (of which 1 Cu is now 4.84 Å away and 1 In is now 3.58 Å away), and lies 2.0 Å off the site, and one Cu atom has moved 0.8 Å away from the defect's site.", "These energies put the crystal 26 meV per atom above its competing phases of other formulas, which is within the functional's error, so it is taken as level with them, which narrows the chemical potentials' range or fixes them.", "The level (+1/−1) lies inside r²SCAN's own valence band, and would leave the gap if it moved with that edge to HSE06's. At a charge of +1 it has moved so far that it is really an interstitial beside a vacancy. Only the nearest neighbours are listed, so longer bonds may be left out."]}, "run_times": {"this_property": ["Our DFT code, r²SCAN single point (14 atoms, 45 k-points): 16 s on 4 vCPUs (Intel Xeon).", "Our DFT code, HSE06 single point (14 atoms, 4×4×4 k-mesh): 1.7 min on 16 vCPUs (Intel Xeon).", "Our DFT code, r²SCAN single point with band energies (14 atoms, 4×4×4 k-mesh, bands at 4 k-points): 14 s on 4 vCPUs (Intel Xeon).", "Our DFT code, r²SCAN DFPT permittivity and Born charges with their ground state (14 atoms, 3×3×3 k-mesh): 4.8 min on 16 vCPUs (Intel Xeon).", "Our DFT code, r²SCAN DFPT Γ-point phonons with their ground state (14 atoms, 3×3×3 k-mesh): 13 min on 16 vCPUs (Intel Xeon).", "pydefect, finite-size charge corrections, 10 runs: 2 to 3 s each on 4 vCPUs (AMD EPYC), summing to 22 s.", "Its runs, timed or not, include those on the perfect crystal, and any on an element, but not those behind its hull of competing phases."]}}